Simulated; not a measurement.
{"formula": "Ba2YbTaO6", "space_group": "Fm-3m", "property": "relaxed structure and ground state", "method": {"name": "r²SCAN", "program": "dft", "spin_orbit_shift_from": {"band gap": "r²SCAN+SOC", "formation energy": "r²SCAN+SOC"}, "in_general": "The crystal is relaxed with density functional theory in a plane-wave PAW code, using r²SCAN, a meta-GGA functional, with spin. DFT starts from a learned potential's guess (PET-MAD or PET-OMat) where that lies near the starting structure, and from the starting structure too where the guess goes far. A few collinear magnetic orders are tried wherever a moment survives, and the relaxation keeps the starting symmetry unless such an order lowers it. All this is at 0 K, for perfectly ordered crystals, without zero-point energy, spin–orbit coupling, a Hubbard U or long-range dispersion forces.", "caveats": ["r²SCAN binds trivalent Yb too weakly, by about 0.6 eV for each Yb atom beyond its usual error, and divalent YbCl₂ by 0.4, in our tests against measurement. It also puts Yb's filled 4f levels too high, which narrows the gap of a compound of divalent Yb or closes it."]}, "notes": ["r²SCAN binds trivalent Yb too weakly, by about 0.6 eV for each Yb atom beyond its usual error, and divalent YbCl₂ by 0.4, in our tests against measurement. It also puts Yb's filled 4f levels too high, which narrows the gap of a compound of divalent Yb or closes it."], "caution": "Some of these results are doubtful; see the notes after them.", "values": {"volume_Å3_per_atom": 14.81, "density_g_per_cm3": 8.12, "formation_energy_eV_per_atom": -3.383, "cohesive_energy_eV_per_atom": 6.49, "band_gap_eV": 0.88, "least_direct_gap_eV": 1.05, "formation_energy_with_spin_orbit_eV_per_atom": -3.393, "band_gap_with_spin_orbit_eV": 0.64, "magnetic_order": "ferromagnetic", "net_spin_moment_μB_per_formula_unit": 1.0, "largest_atomic_spin_moment_μB": 0.94}, "structure": {"cell": {"a": 8.399}, "sites": [["Ba", "8c", 0.25, 0.25, 0.25], ["Yb", "4a", 0, 0, 0], ["Ta", "4b", 0.5, 0.5, 0.5], ["O", "24e", 0.2626, 0, 0]], "relaxed_in": "r²SCAN", "starting_structure": "a measured one from the Crystallography Open Database", "before_relaxation": {"space_group": "Fm-3m", "cell": {"a": 8.39}, "sites": [["Ba", "8c", 0.25, 0.25, 0.25], ["Yb", "4a", 0, 0, 0], ["Ta", "4b", 0.5, 0.5, 0.5], ["O", "24e", 0.263, 0, 0]]}}, "measured": ["Measured at an unlisted temperature: a = 8.390 Å (Taira and Hinatsu, Journal of Solid State Chemistry 150, 31, 2000; COD 1522005). The relaxed volume is 0.3% larger. In the measured cell, the relaxed fractional coordinates put every atom within 0.01 Å of its measured place."], "notes_on_the_results": {"notes": ["Relaxed Ba₂YbTaO₆: space group Fm-3m, 10 atoms in the primitive cell, 14.81 Å³ per atom, 8.12 g/cm³", "Neighbours: Ba has 12 O at 2.97 Å [BaO₁₂ cuboctahedron]. Yb has 6 O at 2.21 Å [YbO₆ octahedron]. Ta has 6 O at 1.99 Å [TaO₆ octahedron]. O has 1 Ta at 1.99 Å, 1 Yb at 2.21 Å and 4 Ba at 2.97 Å. The shortest Ba–Yb distance is 3.64 Å and Ba–Ta 3.64 Å.", "Formation energy: −3.383 eV per atom, from bcc Ba (space group Im-3m), fcc Yb (space group Fm-3m), bcc Ta (space group Im-3m) and O₂ molecules.", "Magnetism: ferromagnetic, with a net moment of 1.00 μB per formula unit (μ₀M = 0.079 T). The moments within atomic spheres, whose radii are about 0.4 of each atom's shortest bond and so grow with it, are Yb 0.94 μB.", "This is the lowest state found from 11 collinear starts. On one structure close to the final one, rougher runs with fewer k-points give the states these energies in meV per Yb, by the share of Yb–Yb pairs that are opposed: parallel, 0; half at 5.94 Å, +0.1; 2/3 at 5.94 Å, +0.7. With each relaxed and with the full k-points, the best other state lies 1.1 meV per Yb higher.", "The starting symmetry leaves electrons in a partly filled degenerate level, so strains that split it were tried too, and led to this state.", "Parallel spins gain 433 meV per Yb on leaving the crystal's symmetry, under which the electrons share a degenerate level's orbitals equally. That comes from filling some of those orbitals rather than others, together with the distortion, and mostly from the filling if the atoms hardly move.", "Spin–orbit coupling, which is left out here, splits an f shell's levels by itself, so the real crystal may have no such gain and no such distortion.", "That distortion strains the crystal by up to 0.2%, which is averaged out in the structure above.", "Band gap (r²SCAN): 0.88 eV, indirect, from Γ to L. Both edges belong to the minority spin. The least direct gap within one spin is 1.05 eV, at a point near k = (0.3, 0.07, 0.07). Here k is in the reciprocal axes of the conventional cell.", "Band gap in r²SCAN, with spin–orbit coupling: 0.64 eV, against 0.88 eV without it.", "Spin moments in μB with the coupling (and without it, on the same k-mesh), started from the ground state's own along c: Yb 0.86 (0.94), net 0.91 (1.00) per formula unit. Orbital moments aren't counted.", "In r²SCAN the coupling lowers the formation energy by 0.010 eV per atom, to −3.393."]}, "run_times": {"this_calculation": ["r²SCAN single point, 15 runs: from 4 s (10 atoms, 5×5×5 k-mesh, light settings) to 75 s (10 atoms, 9×9×9 k-mesh, spin-polarised) on 4 vCPUs (Intel Xeon), summing to 8.6 min.", "r²SCAN single point, 4 runs (20 atoms, spin-polarised): from 16 s (64 k-points, light settings) to 1.8 min (147 k-points) on 16 vCPUs, summing to 3.8 min.", "r²SCAN relaxation, 3 runs (spin-polarised): from 27 s (10 atoms, 7×7×7 k-mesh, 6 steps) to 83 s (20 atoms, 150 k-points, 6 steps) on 16 vCPUs, summing to 2.5 min.", "r²SCAN single point with band energies, 2 runs (10 atoms, 7×7×7 k-mesh, spin-polarised): 13 s (bands at 40 k-points) and 16 s (bands at 102 k-points) on 16 vCPUs (AMD EPYC).", "r²SCAN+SOC single point with band energies, 2 runs (10 atoms, 108 k-points): 1.8 min (bands at 11 k-points) and 5.2 min (with a search for the band edges over many further k-points) on 16 vCPUs.", "Together these used 4.3 vCPU-hours."]}}